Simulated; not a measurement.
{"material": "amorphous SiO₂/largely crystalline HfO₂ with an oxide layer of 50% Dy and 50% La", "family": "dipole layers between amorphous silica and largely crystalline hafnia", "design": {"dopant": "La", "codopant": "Dy", "share": 50}, "added_cations_1e14_per_cm2": {"Dy": 3.63, "La": 3.63}, "method": "Learned potentials made this structure. NEP89 quenched the two films, and PET-MAD relaxed them, and then, with every mass set to 25 u, melted the middle of the stack at 5000 K, held it at 3200 K for 4.5 ps, cooled it to 1400 K in 9 ps and then to 100 K, and relaxed it. r²SCAN in our DFT code at 500 eV (PAW, Γ point, dipole correction) then relaxed it for up to 12 steps, towards 0.12 eV/Å. Atoms tagged 0 stayed where the potentials put them, and those tagged 2 moved as one body. The undoped stacks' and crystalline oxides' values were calculated beforehand in our DFT code, with the same PAW files. A threshold shift is the vacuum step of a blank, which is the same stack with a layer of HfO₂, less this stack's. The learned potential is poor for open 4f shells, so it melted Y in place of Dy, and only the DFT relaxation tells the two apart. There Dy is trivalent, with its 4f electrons held in the core, so their levels are left out of the gap.", "check_against_measurements": "This method missed its check: for six elements, differences between mean shifts were 0.32 V off, where 0.25 was allowed and predicting no change gives 0.44. That supports a large change's direction, and not its size. The other quantities are unchecked. Measured with Dy alone, in other stacks: about −0.25 V from a 1 nm cap, of which an unknown share reached the interface (Van Elshocht et al., Journal of Vacuum Science and Technology B 27, 209, 2009).", "limits": "There is no silicon channel, gate metal or fixed charge, and the layer was put at the interface by hand. The potentials have no explicit long-range electrostatics. PET-MAD's energies favour large dipoles more than r²SCAN's do, so it probably exaggerates differences between layers. The slab's free faces can set its gap. The melt's height is fixed by an assumed volume for each oxide, which the added thickness mostly repeats.", "note": "This is one small glass. Its step scatters from glass to glass by 0.6 to 1.2 V, depending on the layer, so only the mean of many is a prediction. A state's shares are as our DFT code divides it among the atoms, and another division would give other shares.", "caution": "Some of these results are doubtful; see the notes after them.", "zero_of_the_shifts": "The blank only adds HfO₂ to HfO₂, which should shift nothing, yet its vacuum step lies 0.26 ± 0.05 V from that of the stack with no layer, for an unknown cause. So the zero of these shifts is unsure by about that much, and those from the blank were mostly more negative than the measured ones.", "threshold_shift_of_all_cells_V": {"mean": -0.479, "standard_error": 0.073, "cells": 128, "mean_from_the_stack_with_no_layer": -0.215}, "r2SCAN": {"vacuum_step_hafnia_less_silica_eV": -1.747, "slab_gap_eV": 3.506, "highest_filled_state_shares": {"O": 0.95, "Si": 0.03, "Hf": 0.0, "La": 0.0, "Dy": 0.02}, "lowest_empty_state_shares": {"O": 0.39, "Si": 0.0, "Hf": 0.61, "La": 0.0, "Dy": 0.0}, "threshold_shift_V": 0.48, "largest_force_left_eV_per_angstrom": 0.332, "dopants": {"Dy": {"effective_coordination_number": 5.51, "oxygen_bond_angstrom": 2.268, "share_of_its_oxygens_on_Si": 0.55, "share_of_its_oxygens_on_Hf": 0.45}, "La": {"effective_coordination_number": 5.96, "oxygen_bond_angstrom": 2.475, "share_of_its_oxygens_on_Si": 0.64, "share_of_its_oxygens_on_Hf": 0.55}}, "Si_O_Si_bridges": 40, "oxygens_on_one_Si": 16, "O_O_bonds": 0}, "structure_from_the_learned_potentials": {"cell_angstrom": [10.5, 10.5, 29.0], "elements": "O O Si O O O O O O Si Si O Si Si Si O O O Si O O O Si O O O Si Si O O Si O O O Si O Si O O Si O O O O O Si O Si O Si Si O O Si Si Si O O O O O Si O O O O Si Si O O O O Hf O O Hf Hf O O Hf O O O Hf O O O O O O O O O Hf O O O Hf Hf O O Hf O Hf O O Hf O Hf O Hf O O O Hf O Hf Hf O O O O O Hf Hf O Hf Hf Hf Hf O O O O O O Hf O O O O Hf O O O La O Dy O O La O O O Dy La O Dy La Dy O O O O", "tags": "01111011100000101111101111100001011011100010001001100011011011101101010121122121111122211211222211222111122221212111122222112112111111221122222211111111111111111111", "positions_angstrom": [[4.499, 5.243, 7.907], [1.816, 2.043, 9.514], [6.444, 7.278, 10.951], [7.024, 9.255, 13.652], [2.347, 0.642, 11.658], [5.368, 9.921, 7.737], [9.844, 4.075, 14.123], [0.549, 10.085, 10.071], [7.385, 3.39, 14.796], [0.792, 3.009, 8.558], [7.914, 2.068, 6.283], [8.447, 5.785, 8.417], [2.76, 0.124, 5.543], [0.438, 2.083, 5.773], [8.991, 6.259, 9.914], [2.792, 8.955, 5.13], [0.675, 7.546, 14.712], [9.904, 7.596, 9.887], [8.446, 4.586, 14.973], [7.813, 6.438, 11.029], [9.524, 8.976, 12.158], [0.823, 3.657, 5.388], [1.913, 0.48, 10.068], [6.008, 1.206, 9.718], [7.32, 0.778, 11.91], [5.789, 6.823, 9.536], [4.445, 3.886, 11.886], [3.788, 9.513, 7.931], [1.086, 4.467, 7.839], [6.609, 2.054, 5.278], [2.963, 7.455, 5.96], [1.418, 8.154, 11.613], [4.731, 3.863, 5.653], [3.003, 3.154, 12.139], [4.449, 5.875, 9.428], [4.02, 1.155, 5.124], [2.226, 7.962, 15.04], [9.786, 2.625, 11.919], [6.878, 8.854, 10.876], [8.201, 5.135, 6.96], [9.337, 1.757, 5.53], [6.716, 5.608, 6.391], [7.645, 3.128, 10.59], [8.079, 3.522, 6.987], [2.84, 0.066, 7.162], [6.01, 0.874, 8.153], [3.266, 6.772, 9.966], [5.057, 2.26, 5.811], [9.622, 5.495, 6.189], [9.231, 3.438, 10.642], [6.633, 1.941, 11.023], [3.342, 8.028, 7.438], [1.396, 0.926, 5.083], [5.08, 5.308, 6.378], [2.519, 1.768, 12.82], [10.06, 2.572, 13.492], [7.493, 1.018, 7.474], [9.72, 4.976, 10.626], [5.412, 7.13, 12.189], [1.676, 6.366, 5.977], [4.607, 4.579, 10.458], [6.621, 9.815, 12.16], [9.877, 2.883, 9.288], [4.261, 6.503, 5.58], [3.189, 9.94, 9.496], [9.407, 1.397, 14.389], [0.707, 5.04, 6.327], [0.077, 8.705, 10.961], [0.707, 1.94, 7.355], [4.723, 4.686, 13.27], [5.08, 1.998, 7.424], [5.489, 2.612, 11.96], [9.097, 4.683, 22.378], [7.399, 5.11, 18.262], [9.239, 2.182, 19.789], [3.846, 2.096, 23.484], [7.346, 2.097, 23.486], [6.048, 0.963, 15.518], [5.595, 6.045, 23.859], [2.113, 8.793, 18.358], [0.473, 10.053, 18.188], [1.957, 7.464, 19.989], [9.237, 7.398, 19.762], [8.02, 0.843, 15.817], [0.342, 8.819, 22.102], [9.098, 3.241, 23.908], [3.845, 8.818, 22.099], [4.086, 7.875, 18.668], [8.951, 2.011, 17.048], [3.85, 6.097, 21.9], [9.078, 4.902, 20.219], [0.39, 4.616, 18.356], [7.34, 8.817, 22.101], [9.09, 9.931, 22.385], [7.344, 6.099, 21.9], [9.091, 0.797, 23.858], [3.603, 5.087, 18.289], [0.354, 6.202, 19.685], [5.593, 9.935, 22.388], [7.35, 3.568, 22.092], [2.095, 3.238, 23.902], [0.39, 0.949, 19.754], [3.724, 10.333, 18.085], [5.517, 4.178, 18.279], [2.08, 4.91, 20.277], [0.346, 6.099, 21.899], [5.598, 4.685, 22.377], [5.594, 0.8, 23.865], [0.342, 7.342, 23.488], [9.075, 10.172, 20.15], [3.844, 7.343, 23.488], [2.137, 10.092, 20.176], [9.09, 8.487, 23.913], [5.552, 5.308, 20.126], [8.9, 3.646, 18.308], [0.647, 7.309, 17.855], [7.523, 6.326, 19.818], [0.344, 2.095, 23.482], [2.093, 6.043, 23.855], [3.848, 3.567, 22.09], [2.094, 0.796, 23.855], [0.342, 0.848, 21.899], [6.908, 2.712, 18.812], [7.498, 0.998, 19.714], [7.34, 7.342, 23.489], [5.004, 10.002, 12.285], [2.218, 3.493, 18.6], [2.093, 9.93, 22.383], [5.525, 9.166, 17.955], [3.633, 6.311, 19.843], [2.935, 6.586, 15.599], [0.846, 2.03, 18.11], [2.112, 2.149, 20.171], [5.444, 8.56, 16.102], [3.852, 0.848, 21.901], [2.094, 8.486, 23.911], [3.746, 0.932, 19.779], [6.9, 7.899, 18.725], [7.341, 0.848, 21.902], [0.346, 3.568, 22.088], [5.591, 8.49, 23.917], [2.098, 4.682, 22.377], [9.094, 6.045, 23.857], [5.596, 3.243, 23.903], [8.926, 9.535, 15.919], [5.073, 2.976, 14.918], [2.234, 9.173, 16.175], [9.063, 8.893, 18.152], [3.299, 8.382, 13.86], [9.155, 4.674, 16.445], [0.961, 5.374, 16.07], [1.144, 2.159, 13.646], [3.412, 1.245, 14.08], [2.191, 3.326, 16.464], [3.464, 8.338, 11.472], [5.287, 6.544, 14.645], [7.285, 10.444, 17.947], [4.793, 9.97, 14.466], [1.106, 1.14, 16.124], [9.06, 8.189, 14.065], [7.996, 6.101, 14.521], [5.411, 4.667, 16.363], [5.617, 0.001, 20.129], [4.188, 2.596, 18.674]]}, "structure_after_r2SCAN": {"cell_angstrom": [10.5, 10.5, 29.0], "elements": "O O Si O O O O O O Si Si O Si Si Si O O O Si O O O Si O O O Si Si O O Si O O O Si O Si O O Si O O O O O Si O Si O Si Si O O Si Si Si O O O O O Si O O O O Si Si O O O O Hf O O Hf Hf O O Hf O O O Hf O O O O O O O O O Hf O O O Hf Hf O O Hf O Hf O O Hf O Hf O Hf O O O Hf O Hf Hf O O O O O Hf Hf O Hf Hf Hf Hf O O O O O O Hf O O O O Hf O O O La O Dy O O La O O O Dy La O Dy La Dy O O O O", "tags": "01111011100000101111101111100001011011100010001001100011011011101101010121122121111122211211222211222111122221212111122222112112111111221122222211111111111111111111", "positions_angstrom": [[4.499, 5.243, 7.907], [1.806, 2.087, 9.512], [6.509, 7.392, 10.755], [7.072, 9.193, 13.439], [2.315, 0.72, 11.622], [5.368, 9.921, 7.737], [9.824, 4.271, 13.602], [0.574, 10.12, 9.948], [7.636, 3.364, 14.774], [0.792, 3.009, 8.558], [7.914, 2.068, 6.283], [8.447, 5.785, 8.417], [2.76, 0.124, 5.543], [0.438, 2.083, 5.773], [9.049, 6.291, 9.858], [2.792, 8.955, 5.13], [0.832, 7.78, 14.522], [9.978, 7.609, 9.782], [8.599, 4.674, 14.703], [7.85, 6.531, 10.925], [9.57, 9.072, 11.997], [0.823, 3.657, 5.388], [1.918, 0.518, 10.025], [6.004, 1.251, 9.714], [7.431, 0.818, 11.833], [5.798, 6.965, 9.365], [4.619, 3.968, 11.82], [3.788, 9.513, 7.931], [1.086, 4.467, 7.839], [6.609, 2.054, 5.278], [2.963, 7.455, 5.96], [1.466, 8.199, 11.494], [4.731, 3.863, 5.653], [3.167, 3.23, 11.802], [4.535, 5.905, 9.395], [4.02, 1.155, 5.124], [2.381, 8.205, 14.846], [9.907, 2.539, 11.643], [6.933, 8.964, 10.664], [8.201, 5.135, 6.96], [9.337, 1.757, 5.53], [6.716, 5.608, 6.391], [7.657, 3.194, 10.534], [8.079, 3.522, 6.987], [2.84, 0.066, 7.162], [6.01, 0.874, 8.153], [3.307, 6.699, 9.98], [5.057, 2.26, 5.811], [9.622, 5.495, 6.189], [9.235, 3.479, 10.511], [6.689, 1.981, 10.991], [3.342, 8.028, 7.438], [1.396, 0.926, 5.083], [5.08, 5.308, 6.378], [2.625, 1.96, 12.623], [10.205, 2.743, 13.184], [7.493, 1.018, 7.474], [9.753, 5.006, 10.593], [5.475, 7.226, 11.984], [1.676, 6.366, 5.977], [4.926, 4.673, 10.424], [6.692, 9.859, 11.998], [9.812, 2.947, 9.133], [4.261, 6.503, 5.58], [3.208, 9.973, 9.486], [9.708, 1.607, 14.195], [0.707, 5.04, 6.327], [0.134, 8.741, 10.831], [0.707, 1.94, 7.355], [4.726, 4.75, 13.233], [5.08, 1.998, 7.424], [5.632, 2.684, 12.001], [9.571, 5.203, 21.934], [7.94, 5.565, 17.818], [9.641, 2.699, 19.574], [4.32, 2.616, 23.04], [7.82, 2.617, 23.042], [6.152, 1.062, 15.38], [6.068, 6.565, 23.415], [2.543, 9.323, 18.032], [0.95, 10.721, 17.774], [2.426, 7.952, 19.6], [9.644, 7.91, 19.464], [8.179, 1.241, 15.579], [0.816, 9.339, 21.658], [9.572, 3.761, 23.464], [4.319, 9.338, 21.656], [4.511, 8.443, 18.365], [9.289, 2.189, 16.876], [4.323, 6.617, 21.456], [9.612, 5.383, 19.756], [0.948, 5.326, 17.754], [7.814, 9.337, 21.657], [9.564, 10.451, 21.942], [7.817, 6.619, 21.456], [9.565, 1.317, 23.414], [4.131, 5.58, 17.891], [0.8, 6.763, 19.228], [6.067, 10.455, 21.945], [7.824, 4.088, 21.648], [2.568, 3.758, 23.458], [0.814, 1.556, 19.346], [4.145, 10.841, 17.617], [6.045, 4.66, 17.912], [2.529, 5.411, 19.831], [0.82, 6.619, 21.455], [6.072, 5.205, 21.933], [6.068, 1.32, 23.421], [0.816, 7.862, 23.045], [9.553, 10.686, 19.712], [4.318, 7.863, 23.044], [2.597, 10.623, 19.762], [9.563, 9.007, 23.469], [6.043, 5.807, 19.721], [9.473, 4.039, 17.975], [0.93, 8.087, 17.617], [7.989, 6.798, 19.365], [0.818, 2.615, 23.038], [2.567, 6.563, 23.411], [4.322, 4.087, 21.646], [2.568, 1.316, 23.412], [0.815, 1.368, 21.455], [7.385, 3.191, 18.444], [7.947, 1.475, 19.298], [7.814, 7.862, 23.046], [5.084, 10.119, 12.112], [2.677, 4.064, 18.129], [2.567, 10.45, 21.94], [5.937, 9.607, 17.487], [4.105, 6.806, 19.417], [3.062, 6.843, 15.448], [0.971, 2.855, 17.755], [2.596, 2.656, 19.611], [5.643, 8.746, 15.79], [4.325, 1.368, 21.457], [2.567, 9.006, 23.467], [4.231, 1.431, 19.299], [7.331, 8.342, 18.28], [7.815, 1.368, 21.458], [0.82, 4.088, 21.644], [6.065, 9.01, 23.474], [2.571, 5.202, 21.933], [9.568, 6.565, 23.413], [6.07, 3.763, 23.459], [9.146, 9.89, 15.596], [5.059, 3.123, 14.992], [2.55, 9.535, 15.817], [9.532, 9.384, 17.819], [3.41, 8.512, 13.603], [9.592, 4.748, 16.004], [1.298, 5.42, 15.294], [1.319, 2.606, 13.411], [3.453, 1.46, 13.928], [2.73, 3.647, 16.041], [3.524, 8.394, 11.33], [5.569, 6.767, 14.368], [7.626, 10.872, 17.586], [4.799, 10.158, 14.272], [1.218, 1.482, 15.844], [9.163, 8.378, 13.926], [8.084, 6.178, 14.324], [5.841, 5.0, 15.994], [6.064, 0.511, 19.734], [4.683, 3.074, 18.154]]}, "notes_on_the_results": {"known_limit": "Where our DFT code holds a lanthanide's 4f shell in the core, it uses pslibrary's PAW files with an added f projector. That projector was set by agreement with VASP, so a repeat in VASP isn't wholly independent. "}, "run_times": ["melt and quench of 2 cells with the learned potential PET-MAD, 64 runs (164 atoms): 2,774 to 5,912 s each on 4 vCPUs (AMD EPYC, Intel Xeon).", "r²SCAN relaxation in our DFT code, 128 runs (164 atoms): 111 to 2,070 s each on 16 vCPUs (AMD EPYC, Intel Xeon).", "HSE06 single point in our DFT code, 4 runs (164 atoms): 469 to 1,177 s each on 16 vCPUs (AMD EPYC, Intel Xeon)."]}